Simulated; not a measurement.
{"formula": "Ca6HfO8", "space_group": "Fm-3m", "property": "lattice thermal conductivity", "of": {"temperature_K": 600}, "method": {"name": "the phonons' Boltzmann equation with three-phonon, four-phonon and isotope scattering, and wave-like tunnelling between branches, on forces from r²SCAN", "program": "The DFT code, phono3py 4.13 and FourPhonon 1.3, with our own scripts for the force constants", "known_error": "In our test of r²SCAN near 300 K on 7 crystals with such strongly damped phonons, it was typically a factor of 1.4 from the measured value, and mostly too low."}, "notes": ["The crystal is taken as perfectly ordered, and any mixing of its elements on one kind of site, as in a solid solution, would usually lower the conductivity, and greatly if their masses differ widely.", "The conductivity is a mean over directions, for the perfect lattice as it is at 0 K, whether or not that survives to this temperature.", "The force constants were fitted to the forces in 42 randomly displaced supercells, with Born charges found by perturbation theory with r²SCAN.", "The strongest bonds set the cubic forces' share, which says little of a loosely held atom.", "The carriers' medians are weighted by the heat that each mode carries, and that of the free path needn't be the product of the other two. These medians follow whichever modes still carry the heat, so more scattering can raise them.", "Branches are counted from the lowest at each wavevector.", "The phonons' mesh has 729 wavevectors, and a listed mode's share of the heat is that of all its equivalent wavevectors together. The modes nearest Γ also stand for the longer waves that the mesh misses, so their shares, and those of the lowest frequencies, depend on the mesh.", "Tunnelling between branches is in the conductivity, and is left out of the shares of the heat and of the medians.", "The grains' walls are taken to scatter every phonon.", "An element's sites are numbered in the order in which the structure lists them.", "Wavevectors q are in the reciprocal axes of the conventional cell.", "The values leave out spin–orbit coupling.", "The remaining notes are on the crystal's structure and ground state.", "The gap in r²SCAN is typically 20 to 30% too narrow, by our tests."], "caution": "Some of these results are doubtful; see the notes after them.", "structure": {"cell": {"a": 9.529}, "sites": [["Ca", "24d", 0, 0.25, 0.25], ["Hf", "4a", 0, 0, 0], ["O", "8c", 0.25, 0.25, 0.25], ["O", "24e", 0.2202, 0, 0]], "relaxed_in": "r²SCAN", "starting_structure": "a calculated one from the Materials Project"}, "values": {"conductivity_W_per_m_K": 3.7, "isotopically_pure_conductivity_W_per_m_K": 3.7, "conductivity_in_100_nm_grains_W_per_m_K": 2.8, "frequency_below_which_heat_is_carried_in_100_nm_grains_cm-1": {"50%": 87, "90%": 260}, "percent_of_heat_by_the_lowest_three_branches_in_100_nm_grains": 74, "lattice_thermal_diffusivity_mm2_per_s": 1.4, "isochoric_heat_capacity_MJ_per_m3_K": 2.73, "heat_carriers": {"median_free_path_nm": 22, "median_speed_km_per_s": 3.8, "median_lifetime_ps": 5.1, "percent_of_heat_capacity_that_carries_half_the_heat": 0.55}, "frequency_below_which_heat_is_carried_cm-1": {"50%": 70, "90%": 217}, "percent_of_heat_by_frequency_cm-1": {"0 to 50": 34, "50 to 100": 37, "100 to 150": 13, "150 to 200": 4, "200 to 250": 4, "250 to 300": 2, "300 to 350": 2, "over 350": 4}, "percent_of_heat_by_branch": {"1": 21, "2": 35, "3": 25, "4": 1, "5": 0, "6": 1, "7 to 45": 16}, "modes_that_carry_the_most_heat": [{"branch": 3, "at": "q = (1/9, 1/9, 1/9)", "equivalent_wavevectors": 8, "frequency_cm-1": 47, "speed_km_per_s": 6.9, "lifetime_ps": 20, "percent_of_heat": 11.1}, {"branch": 2, "at": "q = (2/9, 0, 0)", "equivalent_wavevectors": 6, "frequency_cm-1": 32, "speed_km_per_s": 4.0, "lifetime_ps": 41, "percent_of_heat": 5.5}, {"branch": 1, "at": "q = (2/9, 0, 0)", "equivalent_wavevectors": 6, "frequency_cm-1": 32, "speed_km_per_s": 4.0, "lifetime_ps": 41, "percent_of_heat": 5.5}, {"branch": 2, "at": "q = (2/9, 2/9, 0)", "equivalent_wavevectors": 12, "frequency_cm-1": 46, "speed_km_per_s": 4.1, "lifetime_ps": 21, "percent_of_heat": 4.9}, {"branch": 1, "at": "q = (1/9, 1/9, 1/9)", "equivalent_wavevectors": 8, "frequency_cm-1": 28, "speed_km_per_s": 4.0, "lifetime_ps": 18, "percent_of_heat": 3.3}, {"branch": 2, "at": "q = (1/9, 1/9, 1/9)", "equivalent_wavevectors": 8, "frequency_cm-1": 28, "speed_km_per_s": 4.0, "lifetime_ps": 18, "percent_of_heat": 3.3}, {"branch": 1, "at": "q = (1/3, 1/9, 1/9)", "equivalent_wavevectors": 24, "frequency_cm-1": 52, "speed_km_per_s": 3.7, "lifetime_ps": 9.2, "percent_of_heat": 3.1}, {"branch": 3, "at": "q = (1/3, 1/9, 1/9)", "equivalent_wavevectors": 24, "frequency_cm-1": 86, "speed_km_per_s": 5.7, "lifetime_ps": 3.6, "percent_of_heat": 3.0}], "heat_capacity_weighted_anharmonic_linewidth_percent_of_frequency": 4.3, "cubic_forces_at_classical_thermal_displacements_percent_of_harmonic": 22, "four_phonon_percent_of_heat_carrying_phonons_scattering": 8, "tunnelling_percent_of_conductivity": 13}, "ground_state": {"method": "r²SCAN", "program": "dft", "energy_above_hull_meV_per_atom": 12, "magnetic_order": "none"}, "notes_on_the_results": {"notes": ["The conductivity would be 8% higher without four-phonon scattering, and unchanged in the relaxation-time approximation.", "Our own correction for the longest sound waves, which phono3py's mesh samples poorly, gives 13% of the conductivity.", "Tunnelling isn't calculated again for the mean values without four-phonon scattering, with one isotope of each element and in grains, but is held at 0.49 W/(m K).", "By the fitted force constants, the lowest optical mode at Γ is 121 cm⁻¹, with 97% of its kinetic energy on Ca; and the lowest mode of the waves that double the cell, at L, is 88 cm⁻¹, moving the atoms mostly across the wavevector, with 53% of its kinetic energy on Hf, 33% on Ca and 14% on O (12% on O2).", "At 600 K its phonons are strongly damped. Heat then also shifts their frequencies, which is left out, and can change the value by a third or more.", "A separate calculation of its harmonic spectrum, by frozen waves, found no imaginary mode at its own wavevectors."]}, "run_times": {"this_property": ["Drawing of randomly displaced supercells: 1 s on 4 vCPUs (AMD EPYC).", "r²SCAN single point, 34 runs: from 12 s (60 atoms, 2 k-points) to 31 s (75 atoms, 2 k-points) on 4 vCPUs (AMD EPYC), summing to 10 min.", "r²SCAN single point, 12 runs: from 10 s (75 atoms, 4 k-points) to 24 s (75 atoms, 2×2×2 k-mesh) on 16 vCPUs (AMD EPYC), summing to 2.7 min.", "r²SCAN DFPT permittivity and Born charges with their ground state (15 atoms, 4×4×4 k-mesh, further k-points of its own for the field's response): 11 s on 16 vCPUs (AMD EPYC).", "phono3py and FourPhonon, phonon Boltzmann transport with three-phonon scattering and randomly sampled four-phonon processes, after a fit of force constants to given forces (15 atoms, 729 three-phonon q-points): 1.8 min on 16 vCPUs (AMD EPYC).", "Together these used 1.9 vCPU-hours."]}}